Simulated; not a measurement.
{"formula": "Sr2Au4SnGe3", "space_group": "P-4m2", "property": "orbital make-up of the electronic states", "method": {"name": "r²SCAN, with Löwdin's projections of the states", "program": "our DFT code", "known_error": "In our tests on 61 crystals, our DFT code and VASP agreed within 0.05 eV on a centre and 1 point on a share nine times in ten, but another choice of orbitals often changes a share by 10 to 60% of itself, and typically moves a centre by 0.1 eV, or by 0.3 for an early metal's d and 0.7 for a metal's p."}, "notes": ["Our DFT code projects the states on free atoms' orbitals, made orthogonal by Löwdin's method, and our own script averages over energy, so counts and shares are approximate.", "A shell's centre is the mean energy of the middle 80% of its filled states, over all its element's atoms, and its marks are the means around their 10% and 90% points. Its count includes its share of the bonds, so a formally empty shell has one too.", "Energies are from the Fermi level, and states are counted down to −12 eV, or −17 for Sn 5s, Sn 5p, Ge 4s and Ge 4p. A shell may have gaps between its marks, so its centre is a mean and needn't be a level. Weight in a distant band can pull a mark far out, and the centre too.", "Densities of states are of both spins, and are converged to about 5%, except beside narrow peaks and in dips. Those at the Fermi level are averaged over about 0.1 eV, so beside a steep edge they take in its tail.", "The rest of the states lies in shells that aren't named, such as most elements' outer s, or in no orbital, as between the atoms. Most metals' empty p shells aren't projected on, so their neighbours' counts and shares take in part of that weight.", "The empty d shell of Sr is projected on for the shares, and not for the counts.", "The d shell of Sr is wide enough to take in part of the neighbours' states, so its weight at the Fermi level can be too high.", "These states are calculated without spin–orbit coupling, which would split Au 5d and Sn 5p."], "values": {"filled_shells": {"Au 5d": {"electrons_per_atom": 9.6, "centre_eV": -5.04, "lower_mark_eV": -6.2, "upper_mark_eV": -3.5}, "Sn 5s": {"electrons_per_atom": 1.6, "centre_eV": -7.34, "lower_mark_eV": -10.4, "upper_mark_eV": -2.0}, "Sn 5p": {"electrons_per_atom": 2.9, "centre_eV": -3.28, "lower_mark_eV": -7.6, "upper_mark_eV": -0.6}, "Ge 4s": {"electrons_per_atom": 1.7, "centre_eV": -8.5, "lower_mark_eV": -10.5, "upper_mark_eV": -2.3}, "Ge 4p": {"electrons_per_atom": 3.2, "centre_eV": -3.17, "lower_mark_eV": -6.4, "upper_mark_eV": -0.5}}, "states_at_the_fermi_level_per_eV_per_atom": 0.35, "mean_states_per_eV_per_atom_in_ranges_from_the_fermi_level": {"−1.5 to 0 eV": 0.44, "−0.3 to 0 eV": 0.41, "0 to 0.3 eV": 0.34, "0 to 1.5 eV": 0.29}, "shares_at_the_fermi_level_percent": {"Ge 4p": 41, "Sr 4d": 17, "Au 5d": 13, "Sn 5p": 11, "Ge 4s": 5, "Sn 5s": 2, "the rest": 11}, "states_at_the_fermi_level_per_eV_per_atom_of_its_element": {"Sr 4d": 0.3, "Au 5d": 0.11, "Sn 5s": 0.074, "Sn 5p": 0.4, "Ge 4s": 0.06, "Ge 4p": 0.47}}, "structure": {"cell": {"a": 4.523, "c": 10.94}, "sites": [["Sr", "2g", 0, 0.5, 0.2373], ["Au", "1a", 0, 0, 0], ["Au", "1b", 0.5, 0.5, 0], ["Au", "2g", 0, 0.5, 0.6444], ["Sn", "1c", 0.5, 0.5, 0.5], ["Ge", "1d", 0, 0, 0.5], ["Ge", "2g", 0, 0.5, 0.8752]], "relaxed_in": "r²SCAN", "starting_structure": "a calculated one from the Alexandria database"}, "ground_state": {"method": "r²SCAN", "program": "our DFT code", "energy_above_hull_meV_per_atom": 9, "magnetic_order": "none"}, "notes_on_the_results": {"notes": ["Within 1.5 eV of the Fermi level the density of states, per eV and atom and averaged over about 0.1 eV, is highest (0.51) at −1.10 eV. Within 1.5 eV of the Fermi level it is lowest (0.21) at +1.05 eV."]}, "run_times": {"this_property": ["Our DFT code, r²SCAN single point with density of states, 2 runs (10 atoms, 256 k-points, 1,350-point k-mesh for the density of states): 38 to 41 s each on 16 vCPUs (AMD EPYC).", "Of these, the runs added for the analysis of the shells (methods run: r²SCAN) used 10 vCPU-minutes.", "Of these, the runs added for the analysis of the Fermi level (methods run: r²SCAN) used 11 vCPU-minutes.", "A calculation may also rest on runs that weren't added for it."]}}